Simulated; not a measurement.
{"formula": "KLa5Te8", "space_group": "I-4", "property": "relaxed structure and formation energy", "method": {"name": "r²SCAN+rVV10", "program": "dft"}, "notes": ["A learned potential took the relaxation's first steps, and DFT finished it. No distortion of lower symmetry was looked for, except any that an order of spins or orbitals brings, so the crystal may be unstable against one.", "The values with spin–orbit coupling rest on a further run, with no atom moved. All the others leave it out.", "The hull is built from a list of measured and predicted phases of these elements, in the same method. Most of those were relaxed by a learned potential and then loosely by DFT, which in a few left the potential's cell as it was.", "A label such as La1 counts that element's sites, in the structure's order.", "The formation energy is relative to bcc K, double hcp La and trigonal Te.", "Our list of phases has no other structure of this formula, so none was compared.", "The gap in r²SCAN+rVV10 is typically 20 to 30% too narrow, by our tests.", "With spin–orbit coupling a gap in r²SCAN+rVV10 is usually too narrow, so it needn't be nearer the real one than the gap without."], "values": {"formation_energy_eV_per_atom": -1.849, "energy_above_hull_meV_per_atom": 0, "cohesive_energy_eV_per_atom": 4.86, "band_gap_eV": 1.51, "gap_is_direct": true, "least_direct_gap_eV": 1.51, "density_g_per_cm3": 6.32, "volume_Å3_per_atom": 32.9, "magnetic_order": "none", "formation_energy_with_spin_orbit_eV_per_atom": -1.842, "band_gap_with_spin_orbit_eV": 1.26, "least_direct_gap_with_spin_orbit_eV": 1.26, "dimensions_of_bonding": 3, "is_polar": false, "nearest_neighbours_Å": {"La–Te": 3.23, "K–Te": 3.36}, "neighbours": {"K": "8 Te (4 at 3.36 and 4 at 3.54 Å)", "La1": "8 Te (4 at 3.27 and 4 at 3.42 Å)", "La2": "8 Te at 3.23 to 3.52 Å", "Te1": "5 La at 3.23 to 3.52 Å and 1 K at 3.54 Å", "Te2": "5 La at 3.26 to 3.43 Å and 1 K at 3.36 Å"}, "lowest_mixture_of_other_formulas": [{"formula": "La2Te3", "space_group": "Pnma", "share_of_atoms": 0.714, "formation_energy_eV_per_atom": -1.885, "structure_is_by_analogy": true}, {"formula": "KLaTe2", "space_group": "R-3m", "share_of_atoms": 0.286, "formation_energy_eV_per_atom": -1.745, "structure_is_from": "the Materials Project"}], "energy_above_that_mixture_meV_per_atom": -4}, "structure": {"cell": {"a": 9.745, "c": 9.7}, "sites": [["K", "2a", 0, 0, 0], ["La", "2c", 0, 0.5, 0.25], ["La", "8g", 0.1292, 0.2531, 0.6286], ["Te", "8g", 0.0751, 0.1787, 0.3089], ["Te", "8g", 0.0786, 0.3322, 0.9511]], "relaxed_in": "r²SCAN+rVV10", "before_relaxation": {"source": "a calculated one from the Alexandria database", "space_group": "I-4", "cell": {"a": 9.784, "c": 9.74}, "sites": [["K", "2a", 0, 0, 0], ["La", "2c", 0, 0.5, 0.25], ["La", "8g", 0.1292, 0.2531, 0.6291], ["Te", "8g", 0.076, 0.1786, 0.3095], ["Te", "8g", 0.0794, 0.334, 0.9516]]}}, "notes_on_the_results": {"notes": ["Through its 8 Te, La1 shares faces with 8 La, and corners with 8 La. Through its 8 Te, La2 shares faces with 6 La, edges with 4 La, and corners with 6 La. That count leaves out K.", "The relaxed crystal is itself among the listed phases, one from Alexandria.", "No moments survive from a start with parallel spins.", "The band gap is direct, at Γ."], "on_the_method": {"known_error": "On compounds with a large volume per atom in our tests, it missed measured formation enthalpies by 0.06 eV per atom and volumes by 1.7% on average. Its competing phases and elements may have used any of our builds. Put on one zero, their energies agreed within 0.13 meV per atom in nine of ten, but about one magnetic run in fifty ended in another state."}}, "run_times": {"relaxation_and_ground_state": ["The learned potential PET-MAD, first guess at the structure, which DFT may not use (14 atoms): 10 s on 4 vCPUs (Intel Xeon).", "r²SCAN+rVV10 single point, 2 runs (14 atoms): 24 s (16 k-points) and 52 s (3×3×3 k-mesh, spin-polarised) on 4 vCPUs (Intel Xeon).", "r²SCAN+rVV10 single point (14 atoms, 96 k-points): 11 s on 16 vCPUs (Intel Xeon).", "r²SCAN+rVV10 relaxation (14 atoms, 3×3×3 k-mesh, 5 steps): 18 s on 16 vCPUs (Intel Xeon).", "r²SCAN+rVV10 single point with band energies (14 atoms, 3×3×3 k-mesh, bands at 34 k-points): 12 s on 16 vCPUs (AMD EPYC).", "r²SCAN+rVV10 single point with band energies, 2 runs (14 atoms, 3×3×3 k-mesh): 24 s (bands at 5 k-points) and 26 s (bands at 3 k-points) on 4 vCPUs (Intel Xeon).", "r²SCAN+rVV10+SOC single point with band energies, 2 runs (14 atoms, 16 k-points): 55 s (bands at 10 k-points) and 78 s (with a search for the band edges over many further k-points) on 16 vCPUs (Intel Xeon).", "Together these used 55 vCPU-minutes."]}}